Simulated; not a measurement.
{"property": "capture of carriers at a defect's level", "host": "monoclinic HfO₂", "formula": "HfO2", "space_group": "P2_1/c", "defect": "S on a site of O next to an interstitial Cu", "symbol": "S_O–Cu_i", "level": "(+1/0)", "lies_on": "site 2 of O's 2 kinds (3 Hf at a mean 2.08 Å in the crystal)", "series": ["Capture at the levels of S_O–Cu_i in monoclinic HfO₂", "Capture at the (+1/0) level of S_O in monoclinic HfO₂, alone and with a neighbouring defect", "Capture at the (+1/0) level of Cu_i in monoclinic HfO₂, alone and with a neighbouring defect"], "method": "Every value is calculated by DFT, and not measured, in our plane-wave PAW DFT code. Each is under its method's name: the screened hybrid HSE06; DD-r²SCAN, which is r²SCAN with a share of 1/ε∞ = 0.22 of unscreened exact exchange; the middle-range hybrid HISS; or plain r²SCAN, whose gap is too narrow. The cell has 144 sites, on r²SCAN's lattice, with one mean-value k-point and smooth cutoffs centred on 510 eV (HSE06 and HISS) and 540 eV (DD-r²SCAN and r²SCAN). Each charge's start came from a search of many sites, shapes and spins in r²SCAN and HSE06, on an earlier build. HSE06 relaxed those starts. To find two states that a downhill path joins, one charge's structure is then given the other charge and relaxed. Each method relaxed both states at those spins, and followed each along the line through the minima, with closed shells kept unpolarised. Lower electronic states were searched for at both minima's structures, and not at the other points. The points take a looser SCF tolerance than the default, which moved a test's energy by under 0.2 meV. Where the carrier leaves its orbital on the defect, the difference of the two curves is extended as a straight line. Levels have Kumagai and Oba's correction (Phys. Rev. B 89, 195205), and count from that method's own band edges. The ions beyond the cell are added, as a second vibration that a point charge displaces, to the relaxation energies, Huang–Rhys factors, light, barriers and cross-sections. Cross-sections follow Alkauskas, Yan and Van de Walle (Phys. Rev. B 90, 075202), on each method's anharmonic curves. All take HSE06's electron–phonon coupling with the bands within 26 meV of the edge, uncorrected for the cell's charge, and a point charge's Sommerfeld factor at HSE06's harmonic mean mass. That analysis is by our own code. There is no spin–orbit coupling, dispersion term, vibrational entropy or narrowing of the gap by vibrations.", "lab_check": {"result": "This kind missed most of the marks that were set before it was compared with measurements. Only its levels passed. The figures are HSE06's, mostly for Si, Ge and GaN, and no gate oxide or silicon nitride was checked.", "levels": "Passed in HSE06 and DD-r²SCAN, and missed in the other two. 55 of 57 were found, and missed by 0.13 eV on average (10% of the gap), and by up to 0.67. DD-r²SCAN's missed by 0.13, HISS's by 0.18 and r²SCAN's by 0.28. Differences within a host missed by 0.14 eV, which is 90% of their mean size, though those over 0.2 eV had the right sign in 93% of pairs. The only three in oxides (Ga₂O₃ and ZnO) were all about 0.4 eV too shallow (34 to 71% of their depth). HSE06's gaps of GaN and AlN are 8% too narrow, and the other hybrids' 5 to 16% too wide. Oxides' gaps may be further off.", "relaxation_energies": "Missed. 20 were too large by 0.17 eV on average (53% of the measured mean), as an offset and not a factor, and the other hybrids' were larger still. In GaN about 0.07 eV of that comes from how the measured ones are defined. Changes within a host were good to 28%, and those over 0.1 eV had the right sign in 96% of pairs. Ten phonon energies were 37% too low, largely as they leave out the ions beyond the cell.", "light": "Missed. All 16 energies were too low, by 0.45 eV on average (17%; DD-r²SCAN's missed by 12% and HISS's by 11%) and by up to 1.3 in ZnO, though changes over 0.2 eV within a host all had the right sign. Ten widths in GaN were within 11% on average, but their order was unreliable.", "cross_sections": "Missed badly. 30 of 44 got a value. The 16 that release under three times their relaxation energy were off by a median factor of 10, and by up to 10⁵. The other 14 were off by a median factor of about 6,000, and by up to 10¹⁰ or more, nearly all too low, as were all 7 at attractive centres.", "barriers": "Missed. The cross-sections' own had a value for only 11, which missed by 0.02 eV on average, or as much as their size. Of the 16 classical barriers on the curves, 8 were under 0.1 eV, and the rest were 0.12 to 2.3 eV. So a high barrier or a small cross-section here doesn't show that the real capture is slow."}, "known_error": "A random sample, of 69 levels of 25 defects, was repeated in HSE06 in a cell about twice as large, at one k-point. In gaps over 2 eV the levels moved by 0.3% of the gap on average, the relaxation energies by 1.5% of their mean and the barriers by 5% of theirs. In narrower gaps those were 1.3%, 7% and 27%, the last mostly in a few cases. Cross-sections typically moved under twofold, but at worst by over 10⁵ (in Ge). By the later, fuller set of those repeats, about one in nine distances between the minima, and one in seven Huang–Rhys factors, moved by 10% or more. Searching 26 crossings in all coordinates changed their barriers by about 20% of their mean, and lowered 5 by over 0.1 eV. In a small cell, VASP's HSE06 repeated 172 sums of the two relaxation energies to 0.3% of their mean in the wider gaps, and to 0.5% in the narrower. In one more it ended in another electronic state, and was 55% higher. A barrier that rests on an extended curve is rough. Searching 61 defects again, with three times the random moves, found a lower state at 7 of their 183 stable charges (4%).", "definitions": "Q is the mass-weighted distance along the straight line from the higher charge's minimum (x = 0) to the lower's (x = 1). A charge's relaxation energy is its energy at the other's structure above its own minimum. Its phonon energy is from the cell's curvature along Q about that minimum, and its Huang–Rhys factor counts the phonons in its relaxation. A barrier on the curves is the least classical energy at which the two states meet, with the carrier at its band's edge. Tunnelling or a crossing off the line can make a real activation energy far lower, and a repulsive centre's field adds to it. Marcus's is (released − λ)²/4λ, for the mean relaxation energy λ, where the two are within twofold. A capture is inverted if it releases more than the final charge's relaxation energy. Light's energies are vertical ones, between the level and that band's edge. They're given where they lie in the gap and both charges keep the carrier on the defect, and don't show that it glows. A width is at half height, for a Gaussian. It takes one vibration along the line for all those in the cell, and so is narrower than they would give wherever soft and stiff ones both take part. A cross-section is for direct capture by many phonons alone, into one final structure, and is the coefficient over √(3kT/m), with the density-of-states mass. It leaves out capture through excited or hydrogen-like states, other vibrations, Auger capture and light, so a real one can be far larger. The carrier is taken to be in its band, though many oxides trap holes by themselves. A host's atom between the sites, with an empty site beside it, has sometimes just swung aside by about 1 Å, with its bonds whole. A small v is a vacancy.", "notes_with_values_in_HSE06_unless_they_name_another_method": ["In this host HSE06 traps a hole with no defect, about 0.11 eV from its band's edge. So a defect binds one only by as much as its level is deeper than that.", "Some of these results are doubtful; see the notes after them."], "band_gap_eV": {"HSE06": 5.72, "DD-r²SCAN": 6.58, "HISS": 6.58, "r²SCAN": 4.59}, "level_above_valence_band_eV": {"HSE06": 4.99, "DD-r²SCAN": 5.49, "HISS": 5.74, "r²SCAN": 4.13}, "distance_between_the_minima_u½Å": {"HSE06": 4.7, "DD-r²SCAN": 4.83, "HISS": 4.79, "r²SCAN": 4.9}, "longest_move_of_an_atom_Å": {"HSE06": 0.42, "DD-r²SCAN": 0.43, "HISS": 0.43, "r²SCAN": 0.45}, "part_of_each_relaxation_energy_from_ions_beyond_the_cell_eV": 0.28, "states": [{"charge": 1, "net_spin_μB": 0, "structure_in_HSE06": "One S lies 0.77 Å from a 3-fold site of O, with 1 Cu at 2.21 Å, 3 Hf at 2.41 to 2.56 Å and 8 O at 2.66 to 3.03 Å. One Cu lies between the sites, with 4 O at 2.00 to 2.56 Å, 1 S at 2.21 Å and 3 Hf at 2.59 to 2.78 Å. Those two atoms are 2.21 Å apart. Only an atom's twelve nearest neighbours are counted, and others may be as near as the last.", "relaxation_energy_eV": {"HSE06": 1.33, "DD-r²SCAN": 1.4, "HISS": 1.45, "r²SCAN": 1.27}, "phonon_energy_meV": {"HSE06": 22, "DD-r²SCAN": 22, "HISS": 23, "r²SCAN": 21}, "Huang_Rhys_factor": {"HSE06": 52.0, "DD-r²SCAN": 54.0, "HISS": 55.0, "r²SCAN": 50.0}}, {"charge": 0, "net_spin_μB": 1, "structure_in_HSE06": "One S lies 0.70 Å from a 3-fold site of O, with 1 Cu at 2.20 Å, 3 Hf at 2.42 to 2.54 Å and 8 O at 2.68 to 2.99 Å. One Cu lies between the sites, with 3 O at 1.98 to 2.40 Å, 1 S at 2.20 Å and 4 Hf at 2.66 to 2.84 Å. Those two atoms are 2.20 Å apart. Only an atom's twelve nearest neighbours are counted, and others may be as near as the last.", "relaxation_is_a_rough_one_from_an_extended_curve_in": "HSE06, DD-r²SCAN, HISS and r²SCAN", "relaxation_energy_eV": {"HSE06": 1.05, "DD-r²SCAN": 1.18, "HISS": 1.21, "r²SCAN": 1.07}, "phonon_energy_meV": {"HSE06": 20, "DD-r²SCAN": 20, "HISS": 21, "r²SCAN": 19}, "Huang_Rhys_factor": {"HSE06": 42.0, "DD-r²SCAN": 47.0, "HISS": 48.0, "r²SCAN": 46.0}}], "electron_capture": {"reaction": "S_O–Cu_i(+1) + e⁻ → S_O–Cu_i(0)", "centre": "attractive", "energy_released_eV": {"HSE06": 0.73, "DD-r²SCAN": 1.09, "HISS": 0.84, "r²SCAN": 0.45}, "barrier_rests_on_an_extended_curve_in": "HSE06, DD-r²SCAN, HISS and r²SCAN", "barrier_on_the_curves_eV": {"HSE06": 0.03, "DD-r²SCAN": 0.0, "HISS": 0.04}, "Marcus's_barrier_eV": {"HSE06": 0.04, "DD-r²SCAN": 0.01, "HISS": 0.04, "r²SCAN": 0.11}, "absorbed_light_that_frees_the_carrier_eV": {"HSE06": 2.06, "DD-r²SCAN": 2.49, "HISS": 2.28, "r²SCAN": 1.72}, "doubts_on_the_cross_section": "A value over 2.7e-14 cm² passes what s-wave scattering allows at 300 K, so it only shows that the capture is very fast.", "direct_multiphonon_cross_section_at_300_K_cm²": {"HSE06": 2.2e-13, "DD-r²SCAN": 6.8e-13, "HISS": 1.8e-13, "r²SCAN": 1.5e-14}, "its_range_among_the_hybrids_in_decades": 0.6, "in_HSE06": {"coupling_eV_per_u½Å": 0.033, "coupling_taken_at": "S_O–Cu_i(0)", "Sommerfeld_factor_at_300_K": 10.0, "coefficient_at_300_K_cm³_per_s": 2.1e-06, "cross_section_cm²": {"150 K": 3.6e-13, "450 K": 1.6e-13}, "its_activation_energy_near_300_K_eV": -0.02}}, "hole_capture": {"reaction": "S_O–Cu_i(0) + h⁺ → S_O–Cu_i(+1)", "centre": "neutral", "energy_released_eV": {"HSE06": 4.99, "DD-r²SCAN": 5.49, "HISS": 5.74, "r²SCAN": 4.13}, "barrier_on_the_curves_eV": {"HSE06": "over 2.5", "DD-r²SCAN": "over 2.5", "HISS": "over 2.5", "r²SCAN": "over 2.5"}, "Marcus's_barrier_eV": {"HSE06": "over 2.5", "DD-r²SCAN": "over 2.5", "HISS": "over 2.5", "r²SCAN": 1.88}, "emitted_light_eV": {"HSE06": 3.66, "DD-r²SCAN": 4.09, "HISS": 4.29, "r²SCAN": 2.87}, "its_width_at_0_K_eV": {"HSE06": 0.49, "DD-r²SCAN": 0.49, "HISS": 0.5, "r²SCAN": 0.47}, "doubts_on_the_cross_section": "In HSE06 the capture releases over three times its relaxation energy, where one vibration gives far too little, and other routes usually take over. The coupling along the line is very weak, as it is where symmetry forbids it, so other vibrations, or a band just past the edge, may carry the capture.", "direct_multiphonon_cross_section_at_300_K_cm²": {"HSE06": "under 1e-24", "DD-r²SCAN": "under 1e-24", "HISS": "under 1e-24", "r²SCAN": "under 1e-24"}, "in_HSE06": {"coupling_eV_per_u½Å": 0.0034, "coupling_taken_at": "S_O–Cu_i(0)", "Sommerfeld_factor_at_300_K": 1.0}}, "agreement_between_methods": {"the_level_lies": {"in the gap's upper half": "HSE06, DD-r²SCAN, HISS and r²SCAN"}, "the_lower_barrier_on_the_curves_is": {"the electron's": "HSE06, DD-r²SCAN, HISS and r²SCAN"}, "the_electron's_capture_is": {"not inverted": "HSE06, DD-r²SCAN, HISS and r²SCAN"}, "the_hole's_capture_is": {"inverted": "HSE06, DD-r²SCAN, HISS and r²SCAN"}, "range_of_λ_among_the_hybrids_as_percent_of_its_mean": 11}, "atoms_in_HSE06": {"orbital_that_takes_the_carrier": "By Löwdin's projections at x = 0.5 and one k-point, which can make like atoms differ, it has 24% on Hf4 (mostly d), 16% on Cu1 (mostly s), 11% on Hf5 (mostly d) and 6% on Hf6 (mostly d), and 6% on the half of the atoms that is furthest from the defect.", "bonds_and_near_distances_that_change_most_Å_from_+1_to_0": ["O3–Cu1 2.182 → 2.681", "O7–Cu1 2.730 → 2.398", "Hf5–Cu1 3.119 → 2.841", "O2–Cu1 2.098 → 2.317", "O2–Hf7 2.239 → 2.100", "Hf4–O9 2.100 → 2.189"], "columns": "atom | place at x = 0, in Å from the defect's middle | move to x = 1, in Å | moments at x = 0 and 1, in μB | Bader charges likewise", "nearest_atoms": ["S1 | -0.58 0.81 0.48 | 0.03 -0.06 -0.04 | 0.00 0.01 | -1.09 -1.09", "Cu1 | 0.58 -0.81 -0.48 | 0.15 -0.13 0.37 | 0.00 0.21 | 0.56 0.21", "O1 | 0.19 -2.21 0.89 | -0.14 -0.18 0.15 | 0.00 0.06 | -1.35 -1.33", "O2 | 2.48 -0.08 -0.99 | 0.14 0.10 -0.05 | 0.00 0.07 | -1.39 -1.40", "O3 | 0.17 -0.48 -2.59 | -0.02 0.04 -0.08 | 0.00 0.02 | -1.35 -1.36", "Hf1 | 1.67 1.65 0.23 | 0.02 0.00 -0.04 | 0.00 0.01 | 2.65 2.65", "Hf2 | -1.73 -1.31 0.76 | -0.02 -0.02 0.01 | 0.00 0.01 | 2.64 2.63", "O4 | 0.71 -3.05 -1.71 | 0.02 -0.10 -0.07 | 0.00 0.04 | -1.36 -1.36", "Hf3 | -1.04 1.11 -2.02 | 0.01 -0.02 -0.02 | 0.00 0.00 | 2.70 2.71", "Hf4 | 1.96 -1.60 -2.53 | -0.07 0.06 0.11 | 0.00 0.20 | 2.72 2.62", "O5 | 0.46 3.24 0.82 | -0.01 -0.02 -0.01 | 0.00 0.00 | -1.35 -1.35", "O6 | -2.61 -0.12 -1.01 | -0.01 0.00 -0.01 | 0.00 0.00 | -1.41 -1.41", "O7 | 2.12 0.04 1.61 | -0.01 0.00 -0.02 | 0.00 0.01 | -1.41 -1.41", "O8 | -0.90 -0.72 2.73 | 0.00 0.01 0.00 | 0.00 0.00 | -1.36 -1.36", "Hf5 | 1.46 -3.74 0.17 | -0.01 0.06 -0.04 | 0.00 0.11 | 2.77 2.70", "Hf6 | 3.68 -1.13 0.64 | -0.01 0.00 -0.04 | 0.00 0.06 | 2.77 2.74", "Hf7 | 4.13 1.04 -2.02 | 0.03 0.01 -0.02 | 0.00 0.02 | 2.77 2.76", "O9 | 3.48 -2.71 -3.45 | -0.02 0.03 0.02 | 0.00 0.00 | -1.40 -1.41"]}, "curves_in_HSE06": {"columns": "x | Q in u½Å | the cell's energy in eV above its own minimum, of S_O–Cu_i(+1) | of S_O–Cu_i(0). Brackets mark a point that the curve leaves out, as one charge's electrons are changing their state there or before it, and a dash one that wasn't obtained.", "points": ["-1.15 | -5.39 | 2.680 | (3.268)", "-0.91 | -4.27 | 1.462 | (2.053)", "-0.65 | -3.04 | 0.647 | (1.239)", "-0.35 | -1.66 | 0.170 | (0.760)", "0.00 | 0.00 | 0.000 | (0.572)", "0.25 | 1.17 | 0.073 | 0.467", "0.50 | 2.35 | 0.277 | 0.232", "0.75 | 3.52 | 0.602 | 0.062", "1.00 | 4.70 | 1.044 | 0.000", "1.38 | 6.47 | 1.945 | 0.166", "1.71 | 8.04 | 2.992 | 0.621", "2.05 | 9.62 | 4.310 | 1.419", "2.39 | 11.21 | 5.953 | 2.620"]}, "host_crystal": {"primitive_cell_Å": ["5.1136 0.0000 -0.0068", "0.0000 5.1816 0.0000", "-0.8647 0.0000 5.2237"], "supercell_matrix": [[-1, 2, -1], [1, 2, 1], [2, -1, -1]], "nearest_image_Å": 12.4, "means_over_directions_in_r²SCAN": {"optical_permittivity": 4.55, "static_permittivity": 17.6, "mean_longitudinal_optical_phonon_meV": 83}, "masses_of_one_band_and_valley_in_HSE06": {"electron": {"density_of_states": 1.6, "harmonic_mean": 1.3}, "hole": {"density_of_states": 3.1, "harmonic_mean": 2.7}}}, "notes_on_the_results": {"notes_with_values_in_HSE06_unless_they_name_another_method": ["S_O–Cu_i(0) is never the lowest charge (a negative U), by at least 0.21 eV: +1 and -1 are equal at 4.78 eV from the valence band's edge."]}, "run_times": ["HSE06 relaxation and search for lower electronic states in our DFT code, 3 runs (145 atoms): 38 to 44 s each on one H100.", "HSE06 in our DFT code: both charges' relaxations, the points of both curves, and the searches for lower electronic states (145 atoms): 245 s on one H100.", "HSE06 relaxation of the perfect supercell, and band edges in the primitive cell, in our DFT code (144 atoms): 19 s on one H200.", "HSE06 electron–phonon couplings with the band edges in our DFT code (145 atoms): 112 s on one H100.", "DD-r²SCAN in our DFT code: both charges' relaxations, the points of both curves, and the searches for lower electronic states (145 atoms): 310 s on one H100.", "DD-r²SCAN relaxation of the perfect supercell, and band edges in the primitive cell, in our DFT code (144 atoms): 17 s on one H200.", "HISS in our DFT code: both charges' relaxations, the points of both curves, and the searches for lower electronic states (145 atoms): 305 s on one H100.", "HISS relaxation of the perfect supercell, and band edges in the primitive cell, in our DFT code (144 atoms): 49 s on one H200.", "r²SCAN in our DFT code: both charges' relaxations, the points of both curves, and the searches for lower electronic states (145 atoms): 1,269 s on 32 vCPUs (Intel Xeon 6975P-C).", "r²SCAN relaxation of the perfect supercell, and band edges in the primitive cell, in our DFT code (144 atoms): 20 s on 32 vCPUs (AMD EPYC)."]}